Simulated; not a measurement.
{"formula": "NaMgBi", "space_group": "P4/nmm", "property": "refractive index and optical absorption", "method": {"name": "r²SCAN+rVV10 by independent particles, moved to HSE06's gap, without excitons, local fields, phonons or spin–orbit coupling", "program": "dft", "known_error": "In our test on PbTe, whose gap spin–orbit coupling nearly closes, this method falsely made it a solar cell of 28% efficiency."}, "notes": ["If p, d or f levels of Bi form a band edge, spin–orbit coupling mixes them, which can shrink the spread between polarisations.", "The onsets share the error of HSE06's gap. In our tests on 56 compounds of Tl, Pb or Bi, HSE06 without spin–orbit coupling missed the measured gap by 0.5 eV on average, and was usually too wide.", "The remaining notes are on the crystal's structure and ground state.", "The ground state's two gaps alone don't show whether spin–orbit coupling has inverted the bands.", "Without spin–orbit coupling, the gap in r²SCAN+rVV10 of a compound of Pb, Bi or Po can be far wider than the real one, as it is in PbTe and Bi₂Te₃.", "With spin–orbit coupling a gap in r²SCAN+rVV10 is usually too narrow, unless the bands are inverted, so it needn't be nearer the real one than the gap without."], "caution": "Some of these results are doubtful; see the notes after them.", "values": {"refractive_index_at_long_wavelengths": 3.28, "electronic_permittivity": 10.8, "refractive_index_at_589_nm": 3.98, "refractive_index_at_589_nm_by_polarisation": {"across c": 4.05, "along c": 3.87}, "birefringence_at_long_wavelengths": 0.143, "birefringence_at_589_nm": 0.18, "abbe_number": null, "onset_of_direct_absorption_at_1_per_μm_eV": 0.89, "onset_above_band_gap_eV": 0.17, "onset_of_direct_absorption_at_10_per_μm_eV": 1.92, "direct_absorption_at_589_nm_per_μm": 14, "efficiency_of_an_ideal_solar_cell_0.5_μm_thick_by_direct_absorption_percent": 20.8}, "structure": {"origin_choice": 2, "cell": {"a": 4.689, "c": 7.76}, "sites": [["Na", "2c", 0.25, 0.25, 0.3534], ["Mg", "2a", 0.75, 0.25, 0], ["Bi", "2c", 0.25, 0.25, 0.7674]], "relaxed_in": "r²SCAN+rVV10", "starting_structure": "a calculated one, made by putting other elements into a structure from the Materials Project or the Crystallography Open Database and relaxing it with the learned potential PET-OMat"}, "ground_state": {"method": "r²SCAN+rVV10", "program": "dft", "energy_above_hull_meV_per_atom": 0, "magnetic_order": "none"}, "notes_on_the_results": {"notes": ["Spin–orbit coupling takes much of HSE06's gap, so this spectrum, which lacks it, may be far from the real one.", "Every transition is moved down by 0.02 eV, which makes the least direct gap 0.74 eV, as in HSE06. That is also its band gap, to within 0.02 eV.", "The transition across r²SCAN+rVV10's least direct gap, at Γ, is allowed: its Kane energy 2|p|²/m is 8.04 eV, as a mean over polarisations (12 across c and 0.00 along c). That is summed over the 2 transitions within about 0.03 eV of the lowest.", "Some polarisation reaches 1 per μm at 0.81 eV, and at 1.19 eV all of them do, a spread of 0.37 eV. By axis, it is first reached at 0.81 eV across c and 1.19 eV along c.", "Up to 8 eV, the mean ε₂, smoothed by 0.1 eV, has a peak of 23 at 3.2 eV.", "Light of 589 nm lies above the direct gap, so the index there is the real part of a complex one, which we haven't tested and which can change fast with the wavelength. The mean index rises by 0.5339 from 656 to 486 nm, for an Abbe number of 5.6, which doesn't count, since the crystal absorbs at or near those wavelengths.", "Sunlight (AM1.5G) offers 59.4 mA/cm² above the band gap of 0.72 eV, of which a film 500 nm thick on a mirror, with no reflection at its front, absorbs 51.1. With only the radiative loss of a perfect absorber with that gap, a film's efficiency would be 20.8%.", "Spin–orbit coupling, which is left out, narrows the least direct gap by 0.62 eV, and may move the onsets by as much. A solar cell's efficiency could be far from this one.", "Spin–orbit coupling may invert these bands, which would make this spectrum's edge false."]}, "run_times": {"this_property": ["HSE06 single point with band energies (6 atoms, 108 k-points, bands at 4 k-points): 12 s on 16 vCPUs (AMD EPYC).", "r²SCAN+rVV10 single point with independent-particle optics (6 atoms, 192 k-points, 48-point k-mesh for the optics, 65 bands, k·p interpolation between the k-points): 25 s on 4 vCPUs (AMD EPYC).", "r²SCAN+rVV10 single point with independent-particle optics (6 atoms, 192 k-points, 1 k-point for the optics, 11 empty bands): 9 s on 4 vCPUs (AMD EPYC).", "Together these used 5.5 vCPU-minutes."]}}